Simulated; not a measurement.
{"formula": "Ca2CoRuO6", "space_group": "P-1", "property": "orbital make-up of the electronic states", "method": {"name": "r²SCAN+U (U = 2.3 eV on Co), with Löwdin's projections of the states", "program": "our DFT code", "known_error": "In our tests on eleven compounds of Cr to Ni, VASP's U, which acts on other orbitals than our DFT code's, gave the d states 1 to 9 points more of the valence edge, in one made the lowest empty state another band's, and moved the d states' centre up by up to 0.4 eV and the anion's p down by up to 0.6 in the five where those were compared, while another choice of orbitals often changes a share by 10 to 60% of itself."}, "notes": ["Our DFT code projects the states on free atoms' orbitals, made orthogonal by Löwdin's method, and our own script averages over energy, so counts and shares are approximate.", "A shell's centre is the mean energy of the middle 80% of its filled states, over all its element's atoms, and its marks are the means around their 10% and 90% points. Its count includes its share of the bonds, so a formally empty shell has one too.", "What a shell has below the lowest energy that is counted, as in the 2s bands of N, O and F, is left out, so its count can be short.", "Energies are from the valence-band top, and states are counted down to −12 eV. A shell may have gaps between its marks, so its centre is a mean and needn't be a level. Weight in a distant band can pull a mark far out, and the centre too.", "The U lowers the filled states of the shell that it acts on and raises the empty ones, so these figures depend on its size.", "The shares of the highest filled and the lowest empty state are means over any states that are degenerate with them. Those within 0.3 eV can differ, since a flatter band nearby can outweigh that state.", "The rest of the states lies in shells that aren't named, such as most elements' outer s, or in no orbital, as between the atoms. Most metals' empty p shells aren't projected on, so their neighbours' counts and shares take in part of that weight.", "The empty d shell of Ca is projected on for the shares, and not for the counts.", "The d shell of Ca is wide enough to take in part of the neighbours' states, so its weight in the filled states can be too high.", "The remaining notes are on the crystal's structure and ground state.", "A non-collinear magnetic order, of which none was calculated, may be lower.", "r²SCAN+U can choose the wrong magnetic order, or give one to a crystal that really has none."], "caution": "The crystal's structure or ground state is in some doubt; see the notes after the results.", "structure": {"cell": {"a": 5.36, "b": 5.391, "c": 5.386, "alpha": 119.05, "beta": 91.42, "gamma": 118.61}, "sites": [["Ca", "2i", 0.2639, 0.5177, 0.7645], ["Co", "1a", 0, 0, 0], ["Ru", "1f", 0.5, 0, 0.5], ["O", "2i", 0.1634, 0.9058, 0.6504], ["O", "2i", 0.3061, 0.512, 0.2047], ["O", "2i", 0.2996, 0.0031, 0.1968]], "relaxed_in": "r²SCAN+U (U = 2.3 eV on Co)", "starting_structure": "a calculated one from the Alexandria database"}, "values": {"filled_shells": {"Co 3d": {"electrons_per_atom": 6.8, "centre_eV": -5.16, "lower_mark_eV": -7.2, "upper_mark_eV": -1.6}, "Ru 4d": {"electrons_per_atom": 5.6, "centre_eV": -4.33, "lower_mark_eV": -6.5, "upper_mark_eV": -0.3}, "O 2p": {"electrons_per_atom": 5.1, "centre_eV": -2.96, "lower_mark_eV": -5.9, "upper_mark_eV": -0.9}}, "shares_within_0.3_eV_of_the_valence_band_top_percent": {"O 2p": 56, "Ru 4d": 35, "Co 3d": 3, "Ca 3d": 3, "the rest": 3}, "shares_within_0.3_eV_of_the_conduction_band_bottom_percent": {"Co 3d": 57, "Ru 4d": 21, "O 2p": 20, "Ca 3d": 1, "the rest": 2}, "shares_of_the_highest_filled_state_percent": {"O 2p": 59, "Ru 4d": 34, "Co 3d": 3, "Ca 3d": 3, "the rest": 3}, "shares_of_the_lowest_empty_state_percent": {"Co 3d": 61, "Ru 4d": 22, "O 2p": 11, "Ca 3d": 1, "the rest": 6}}, "ground_state": {"method": "r²SCAN+U", "program": "our DFT code", "energy_above_hull_meV_per_atom": 35, "magnetic_order": "antiferromagnetic", "kind_of_order_is_decided_in_this_method": false}, "notes_on_the_results": {"notes": ["The remaining notes are on the crystal's structure and ground state.", "Another structure of this formula, one built by analogy with a form of Ca₂FeRuO₆, in space group P2_1/c, lies below the crystal.", "In its magnetic order, a distortion shifts atoms by up to 0.05 Å, which is averaged out in the structure that is given.", "The electrons with a U may settle in several states, and this is the lowest that a search found in this cell.", "The crystal has moments on Ru, which has no U, and in our tests on such compounds the gap in r²SCAN+U was typically a third of HSE06's.", "The ground state leaves out spin–orbit coupling, which is strong on Ru, and can change or remove the moments, and with them the order and any gap.", "In r²SCAN+U, a start with all its Co switched from high to low spin relaxes to about 67 meV per switched Co above the ground state, and to 51 in the best order found for the remaining spins. Any remaining spins were started parallel, so a start's first figure includes whatever that costs against their best order.", "In r²SCAN+U, a second search of the magnetic orders, which began from 0.1 μB on at least one Co, ends 5.1 meV per atom above the ground state. The balance between spin states depends strongly on the U, so the real crystal may be in another.", "A state with lower spins lies too close for these few starts to rule it out, so the kind of order isn't decided.", "Its competing phases had fewer starts in their searches, so one with Co may have a lower state too, which would raise the energy above the hull."]}, "run_times": {"this_property": ["Our DFT code, r²SCAN+U single point with density of states, 2 runs (40 atoms, 72 k-points, 400-point k-mesh for the density of states, spin-polarised): 15 to 20 min each on 16 vCPUs (Intel Xeon).", "Of these, the runs added for the analysis of the shells (methods run: r²SCAN+U) used 5.3 vCPU-hours.", "Of these, the runs added for the analysis of the band edges (methods run: r²SCAN+U) used 4.0 vCPU-hours.", "A calculation may also rest on runs that weren't added for it."]}}